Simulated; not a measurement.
{"formula": "VFeRhPd", "space_group": "P4mm", "property": "magnetic ground state among collinear orders", "method": {"name": "r²SCAN", "program": "dft", "known_error": "On metals of V to Ni other than oxides and halides in our tests, it told rightly whether a magnet has a net moment or is an antiferromagnet in 82 of 96, made strong magnets' net moments 14% too large on average, and gave moments to 13 of 22 that have no magnetic order. Its competing phases and elements may have used any of our builds. Put on one zero, their energies agreed within 0.13 meV per atom in nine of ten, but about one magnetic run in fifty ended in another state."}, "notes": ["The moments are spins alone, and a site's is that within a sphere whose radius is about 0.4 of its atom's shortest bond.", "r²SCAN puts the magnetic metals Cr, Fe and Co too low in energy beside many of their compounds, so one that has been made can seem unstable, most of all where that element is among its competing phases.", "Plain r²SCAN's moments in the antiferromagnetic metals that we tested were about right where the measured ones are large, but 1 to 2 μB too high where those are about 2 μB or less. Plain r²SCAN also gives moments, small or large, to many metals that have no magnetic order."], "caution": "Some of these results are doubtful; see the notes after them.", "values": {"magnetic_order": "antiferromagnetic", "kind_of_order_is_decided_in_this_method": false, "net_moment_μB_per_formula_unit": 0.0, "site_moments_μB": {"V": [1.31, -1.31], "Fe": [3.34, -3.34]}, "list_of_orders": [{"order": "Fe opposed to V (spins opposed in none of the V–V pairs at 2.74 Å, all of the Fe–V pairs at 3.54 Å and all at 3.80 Å)", "energy_meV_per_magnetic_atom": 0}, {"order": "spins opposed in none of the V–V pairs at 2.74 Å, all of the Fe–V pairs at 3.54 Å and none at 3.80 Å (1.0 μB on V)", "energy_meV_per_magnetic_atom": 2.1}, {"order": "spins opposed in none of the V–V pairs at 2.74 Å, none of the Fe–V pairs at 3.54 Å and all at 3.80 Å (0.9 μB on V)", "energy_meV_per_magnetic_atom": 8.0}, {"order": "the ground state's order (spins opposed in all of the V–V pairs at 2.74 Å, none of the Fe–V pairs at 3.54 Å and none at 3.80 Å)", "energy_meV_per_magnetic_atom": 41}]}, "structure": {"cell": {"a": 2.746, "c": 7.273}, "sites": [["V", "1a", 0, 0, 0], ["Fe", "1a", 0, 0, 0.4818], ["Rh", "1b", 0.5, 0.5, 0.2484], ["Pd", "1b", 0.5, 0.5, 0.734]], "relaxed_in": "r²SCAN", "starting_structure": "a calculated one from the Alexandria database"}, "ground_state": {"method": "r²SCAN", "program": "dft", "energy_above_hull_meV_per_atom": 84}, "notes_on_the_results": {"notes": ["By their coarse meshes of k-points, the list's energies can be several meV off.", "The magnetic order is undecided, since the lowest states are too close to rank with confidence. One of them has a net moment of 2.3 μB per formula unit, and the values are for another. Spins are opposed in all of the Fe–Fe pairs at 2.75 Å and in all of the V–V pairs at 2.75 Å. The spins form alternating (110) layers, 1.9 Å apart.", "This is the lowest state found from 14 collinear starts. The list's distances and energies, per V or Fe atom, are from rougher runs with fewer k-points, on the structure relaxed from parallel spins. With the two compared states relaxed and with the full k-points, this state lies 3.6 meV per V or Fe atom below the state that parallel spins led to. The order that is lowest in the list ends 3.6 meV per V or Fe atom above this one. Some spins of a parallel start turned over by themselves, so there is no relaxed parallel state to compare with. The list leaves out further states, from +72 up.", "This order ends lower than in the list, after a relaxation that shifts atoms by up to 0.11 Å."]}}